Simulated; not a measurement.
{"formula": "AgInSeS", "space_group": "Cc", "property": "point defect", "of": {"defect": "Ag vacancy"}, "method": {"name": "HSE06 supercell at one k-point, with the atoms held where r²SCAN+rVV10 left them after a search in PBEsol, and corrected for its size", "program": "VASP 6.6.1, with our DFT code for the band gap and the permittivities, and pydefect 0.10.1 for the correction", "known_error": "This sort of defect wasn't checked systematically, but donors' levels deeper than 0.1 eV were 0.3 eV from measured ones on average, and anion vacancies' 0.5 eV."}, "notes": ["Charges from +1 to −1 were calculated, in a supercell of 48 atoms whose images lie 11.1 Å apart. There, at one mean-value k-point, away from Γ, VASP relaxed six defect structures with PBEsol, and then, with r²SCAN+rVV10, the best at each charge that the defect held. A relaxation stops, often at its first step in the second functional, once it is predicted to gain under 4 meV more in the first or 8 meV in the second, and that gain is counted. One that runs out of steps may have up to 50 meV left. The size correction (after Kumagai and Oba) uses a static permittivity of 10.2 to 11.0 by axis.", "A shallow level's depth isn't the hybrid's own, since the model takes its mass and permittivity from the study in r²SCAN.", "The remaining notes are on the crystal's structure and ground state.", "r²SCAN+rVV10 puts Cu's and Ag's filled d levels too high, so such a compound's gap is typically 0.6 to 1.1 eV too narrow, and can close."], "caution": "Some of these results are doubtful; see the notes after them.", "values": {"host_band_gap_eV": 1.22, "stable_charges": [0, -1], "transition_levels": [{"charges": "0/-1", "above_valence_band_eV": 0.05, "below_conduction_band_eV": 1.17, "kind": "shallow acceptor"}]}, "structure": {"cell": {"a": 8.453, "b": 8.481, "c": 7.111, "beta": 126.01}, "sites": [["Ag", "4a", 0, 0.1519, 0], ["In", "4a", 0.0113, 0.3753, 0.504], ["Se", "4a", 0.1328, 0.1187, 0.746], ["S", "4a", 0.1329, 0.3884, 0.2602]], "relaxed_in": "r²SCAN+rVV10", "starting_structure": "a calculated one from the Open Quantum Materials Database"}, "ground_state": {"method": "r²SCAN+rVV10", "program": "our DFT code", "energy_above_hull_meV_per_atom": 5, "magnetic_order": "none"}, "notes_on_the_results": {"notes": ["VASP then ran HSE06 on two of the defect's structures and on the perfect cell, with the atoms held. Those are the states that were stable in r²SCAN or might become so, and the hybrid hasn't tested any other charge. The valence-band top is the perfect cell's highest level, moved by r²SCAN's step from its k-point to the true top, and the gap of 1.2 eV is HSE06's by our DFT code.", "As the Fermi level rises through the gap, the defect's charge goes from 0 to −1. (0/−1) is shallow: no deeper state of its hole was found, and a hydrogen-like model with a calculated band mass of 0.43 free-electron masses binds it by roughly 0.053 eV. No positive state was found to be stable in the gap.", "Counting from the valence-band top, the study from r²SCAN+rVV10's energies, in the same gap, has (0/−1) shallow, about 0.053 eV from the valence-band top by a hydrogen-like model.", "At a charge of −1, its 2 nearest S (at first 2.50 to 2.54 Å away) move about 0.15 Å inwards, and its 2 nearest Se (at first 2.64 to 2.70 Å away) move about 0.2 Å inwards.", "In HSE06 some of the charge is in a band at a charge of 0, so that state is left out.", "These further numbers aren't settled. A state at a charge of 0 isn't counted, since some of the charge is in a band. If it is counted, then by HSE06's own states, at 0 and −1, (0/−1) lies 0.02 eV inside the valence band. The energy of so spread a hole depends on the cell. At its one k-point, the perfect crystal's highest filled level lies 0.24 eV below the valence-band top, and the hole gains up to 0.11 eV by exchange with itself."]}, "run_times": {"this_property": ["Our DFT code, r²SCAN single point, 2 runs (8 atoms): 11 s (48 k-points) and 23 s (200 k-points) on 4 vCPUs (AMD EPYC).", "Our DFT code, r²SCAN single point with band energies (8 atoms, 120 k-points, bands at 172 k-points): 20 s on 16 vCPUs (AMD EPYC).", "Our DFT code, r²SCAN single point with band energies, 2 runs (8 atoms): 12 s (100 k-points, bands at 4 k-points) and 19 s (120 k-points, bands at 5 k-points) on 4 vCPUs (AMD EPYC).", "Our DFT code, HSE06 single point with band energies (8 atoms, 75 k-points, bands at 1 k-point): 78 s on 16 vCPUs (AMD EPYC).", "Our DFT code, r²SCAN DFPT Γ-point phonons, permittivity and Born charges with their ground state (8 atoms, 200 k-points, further k-points of its own for the field's response): 2.6 min on 16 vCPUs (AMD EPYC).", "pydefect, finite-size charge corrections, 6 runs: 2 to 3 s each on 4 vCPUs, summing to 16 s.", "Its runs, timed or not, include those on the perfect crystal, and the semilocal search for the defect's structures."]}}